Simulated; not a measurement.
{"title": "SiI₂ leaving (*Si)SiI₃, on Si(111), with one H on each top Si atom (after 2 HI)", "sort": "elimination of a divalent product", "process": "chemical etching, by neutral molecules or atoms in a vacuum, with no ions, light or solvent", "equation": "(*Si)SiI₃ → *SiI + SiI₂(g)", "notation": "A star marks an atom that is bound to the rest of the solid, a dot a dangling bond, and (g) one molecule or atom in the gas.", "surface": "Si(111), with one H on each top Si atom. On the reacting Si atom, I took the place of H. The surface had already been through (*Si)₃SiI + HI(g) → (*Si)₂SiI₂ + *SiH. Then came (*Si)₂SiI₂ + HI(g) → (*Si)SiI₃ + *SiH. Each earlier step gave the lowest such product that a search found, whatever its barrier.", "series": [{"series": "A surface atom hands back one end group and leaves with two (the atom's end groups: I₃; the atom's bonds to the solid: 1; the earlier steps: 2 × HI; the group that moves: I)", "what_changes": "the surface and its site", "here": "Si(111), with one H on each top Si atom; site 1; (*Si)SiI₃"}, {"series": "A surface atom hands back one end group and leaves with two (the surface: Si(111), with one H on each top Si atom; the site: 1; the atom's end groups: X₃; the atom's bonds to the solid: 1; the earlier steps: 2 × HX; the group that moves: X)", "what_changes": "the halogen X", "here": "I"}], "method": {"slab": "The slab was cut from the bulk crystal, with 3 bilayers and an H-capped back. The lowest bilayer and its H are held. For this record DFT relaxed all but the 27 held atoms of the slab's 76 (Si₅₄H₁₉I₃), in a periodic cell of 11.53 by 11.53 Å at 120° (1.15 nm²) that is 27.5 Å high. The cell's sides and the held atoms' places were set beforehand, with our DFT code, another plane-wave PAW code.", "dft": "Plane-wave PAW DFT in VASP 6.6.1, with a cutoff of 500 eV, a 2×2 mesh of k-points shifted from Γ by 0.5 and 0.5 of a step, Gaussian smearing of 0.01 eV and a dipole correction. Each gas is one molecule in a box, at the same cutoff. The PAW datasets are VASP's H_GW, I and Si, whose projectors are applied in real space on slabs. Structures were converged on r²SCAN+rVV10's own forces, to 0.03 eV/Å unless a doubt says otherwise, by our optimiser, in which a learned potential only chooses the next point. Each energy is then a single point from a fresh start, with its total moment held at a whole number. Where a closed shell on a slab had orbitals that polarise easily, or a narrow gap, a start with opposed moments was tried too, and a triplet if that won, if the gap was narrow or, in r²SCAN+rVV10, if one atom had filled and empty levels close together. A molecule with a small gap was tried at other total moments. Other methods began from r²SCAN+rVV10's moments, and on a slab kept an open shell's total. The lowest state is given, and that search can miss a lower one. The values in HSE06-D3(BJ), rev-vdW-DF2 and RPBE are such single points on r²SCAN+rVV10's structures, and not those methods' own minima or saddles. RPBE has no dispersion term, so can put a state that dispersion binds, as it does a large adsorbed molecule, far too high. Short launches in RPBE start each run, seed its spins, and print the charges of r²SCAN+rVV10's orbitals, which they then hold still. Their energies and forces, of which VASP can warn, aren't used. HSE06's exact exchange is on VASP's coarser grid (PRECFOCK = Fast), which by an estimate puts about 1% of such cases off by 0.02 to 0.05 eV, or over 10% of a small value.", "search": "Paths were searched with the potential PET-MAD (PET-MAD-S 1.6, learned from r²SCAN without spin), with D3(BJ) added. From 3 choices of reacting atoms it relaxed 109 poses with the bonds half made, tried to climb from 19 of them to saddles, and drove the bonds from 10 other starts, and found 11 paths, repeats included. 4 of the lowest paths were then tried in DFT. The record gives the lowest, preferring those without side reactions. Each saddle has a negative curvature in DFT, and was followed down on both sides. A lower path, or another reaction altogether, may exist. Beside those counts, a second search from 31 new starts, with another learned potential, offered DFT two further paths. The lowest product was also sought by a second search, from new starts.", "clusters": "A value “on a cluster” is the slab's in HSE06-D3(BJ), plus the named method's less HSE06-D3(BJ)'s on H9I3Si5, which is cut from each structure around the reacting atoms, with H on its 7 cut bonds. A gas is its own cluster. Those runs are PySCF's, all-electron and scalar-relativistic (X2C), with density fitting and no counterpoise correction. The functionals are in x2c-TZVPPall with added diffuse functions, and the VV10 and rVV10 terms are evaluated on densities that were converged without them. CCSD(T) is on restricted Hartree–Fock orbitals in x2c-TZVPPall, with a frozen core, and without the empty natural orbitals that MP2 and HSE06 hardly fill. MP2 adds those orbitals and the step to x2c-QZVPPall with diffuse functions, without extrapolating. Whatever the cluster leaves out, such as most of a molecule's binding by dispersion, stays the hybrid's. As a test of the cut, the change from r²SCAN+rVV10 to HSE06-D3(BJ) in the reaction energy differs by 0.23 eV between cluster and slab, or 17% of that value. In six steps of deposition, ωB97M-V's values on a cluster lay a mean 0.07 eV (6%) from its values on the whole slab in our DFT code, mostly binding more, and 0.19 eV (25%) for one adsorption.", "zero_point_terms": "They are harmonic, from the vibrations of 10 atoms at and around the reacting bonds, with all the others held. DFT's are from central differences of 0.03 Å, which soften the turning of an X–H, so that a free H₂'s or HF's reads up to about 200i cm⁻¹. "}, "known_errors": ["Against seven measured activation energies of eliminations from silanes, halodisilanes and germanes in the gas, r²SCAN+rVV10 with zero-point terms was off by 0.18 eV on average (8%), and missed our mark on the changes between like reactions (0.28 eV off, or about 100% of their mean size). On those molecules ωB97M-V (7%) and CCSD(T) (5%) met our marks. Taking SiF₂, SiCl₂, GeCl₂ or GeBr₂ out of a whole dimer on a perfect (100) terrace needed about twice the energy that their measured desorption temperatures imply (2.1 eV or 93% more, for an assumed prefactor of 10¹⁴ per second), which missed our mark, so a real face probably loses them by another route. These checks, and any counts of repeated searches, are from calculations in our DFT code, another code. The quickest 26 of 28 steps that were searched afresh in both codes had the same sort of outcome, though in one a search found only a part of the path. Their r²SCAN+rVV10 barriers and other energies differed by a mean 0.018 eV (under 2%), and by at most 0.05 eV but for two reaction energies (0.13 and 0.28 eV), whose searches probably found different products. The other 2 weren't compared.", "In a random 44 steps with a whole barrier, a harder search from another seed moved that by a mean 0.04 eV (3%), and lowered no highest saddle by over 0.05 eV, but in two it found only a barrier 0.3 or 0.5 eV (5 or 48%) higher. Of eight with a partial or stray path, it lowered one by 1.05 eV (75% of those barriers' mean). Of 11 with no barrier, it gave a saddle in one. ", "Energies are electronic ones, extrapolated to no smearing, with no zero-point, thermal or entropy terms and no spin–orbit coupling. They hold for this slab and coverage, and the slab's size wasn't varied for this case.", "A surface that earlier steps prepared may not be in its lowest form. ", "The earlier steps leave the group in a pit, where its neighbours' new atoms can press on it, and its leaving relieves that strain. "], "doubts": ["Some of these results are doubtful; see the notes after them."], "reacting_bonds": {"mechanism_searched": "The reacting Si atom hands I to the Si atom below it, and leaves.", "site_and_mechanism": "directly", "bonds_to_form": ["Si45–I75"], "bonds_to_break": ["Si46–I75", "Si46–Si45"]}, "outcome": "Two saddles were found on the path. The step's largest rise is from the surface before the step to the products apart. On its path the group first parts from its back bond, and only then hands over its I.", "values": [{"quantity": "barrier, for a part of the step", "definition": "The energy of saddle 1 less that of the surface before the step. It's the path's largest rise from a minimum to a later saddle.", "eV": {"r²SCAN+rVV10": 1.08, "CCSD(T) on a cluster": null, "HSE06-D3(BJ)": 1.25, "rev-vdW-DF2": 0.92, "RPBE": 0.52, "ωB97M-V on a cluster": null}, "agreement": "The slab's 3 methods with dispersion span 0.33 eV, or 31% of r²SCAN+rVV10's value.", "zero_point_term_to_add_eV": {"r²SCAN+rVV10": -0.05}}, {"quantity": "reverse barrier, for a part of the step", "definition": "The energy of saddle 1 less that of intermediate 2. It's the largest such rise on the way back from the path's end. Each method takes its own largest such value, among the sound states that it calculated, so in HSE06-D3(BJ) it's from the path's end to saddle 1.", "eV": {"r²SCAN+rVV10": 0.31, "CCSD(T) on a cluster": null, "HSE06-D3(BJ)": 0.4, "rev-vdW-DF2": 0.31, "RPBE": 0.29, "ωB97M-V on a cluster": null}, "agreement": "The slab's 3 methods with dispersion span 0.09 eV, or 29% of r²SCAN+rVV10's value.", "zero_point_term_to_add_eV": {"r²SCAN+rVV10": -0.02}}, {"quantity": "largest rise", "definition": "Each method's own largest rise from one state to a later one, between the reactants and the products, among the states that it calculated. In r²SCAN+rVV10 it's from the surface before the step to the products apart.", "eV": {"r²SCAN+rVV10": 1.35, "CCSD(T) on a cluster": 1.45, "HSE06-D3(BJ)": 1.67, "rev-vdW-DF2": 1.22, "RPBE": 0.52, "ωB97M-V on a cluster": 1.38}, "agreement": "The slab's 3 methods with dispersion span 0.45 eV, or 33% of r²SCAN+rVV10's value.", "zero_point_term_to_add_eV": {"r²SCAN+rVV10": -0.04}}, {"quantity": "reaction energy", "definition": "The energy of the products apart less that of the surface before the step. It's negative where the step releases energy. The surface after is the lowest of 2 relaxed forms.", "eV": {"r²SCAN+rVV10": 1.35, "CCSD(T) on a cluster": 1.45, "HSE06-D3(BJ)": 1.67, "rev-vdW-DF2": 1.22, "RPBE": 0.24, "ωB97M-V on a cluster": 1.38}, "agreement": "The slab's 3 methods with dispersion agree on the sign, and span 0.45 eV, or 33% of r²SCAN+rVV10's value. RPBE, without dispersion, has the same sign as r²SCAN+rVV10.", "zero_point_term_to_add_eV": {"r²SCAN+rVV10": -0.04}}, {"quantity": "reaction energy before anything leaves", "definition": "The energy of the path's end less that of the surface before the step.", "eV": {"r²SCAN+rVV10": 0.83, "CCSD(T) on a cluster": 0.7, "HSE06-D3(BJ)": 0.86, "rev-vdW-DF2": 0.66, "RPBE": 0.43, "ωB97M-V on a cluster": 0.62}, "agreement": "The slab's 3 methods with dispersion agree on the sign, and span 0.20 eV, or 24% of r²SCAN+rVV10's value. RPBE, without dispersion, has the same sign as r²SCAN+rVV10.", "zero_point_term_to_add_eV": {"r²SCAN+rVV10": -0.02}}, {"quantity": "desorption energy of what leaves", "definition": "The energy of the products apart less that of the path's end. It includes the surface's relaxation afterwards, and no barrier to it was searched for.", "eV": {"r²SCAN+rVV10": 0.52, "CCSD(T) on a cluster": 0.75, "HSE06-D3(BJ)": 0.81, "rev-vdW-DF2": 0.56, "RPBE": -0.19, "ωB97M-V on a cluster": 0.77}, "agreement": "The slab's 3 methods with dispersion agree on the sign, and span 0.29 eV, or 56% of r²SCAN+rVV10's value. RPBE, without dispersion, has the opposite sign to r²SCAN+rVV10.", "zero_point_term_to_add_eV": {"r²SCAN+rVV10": -0.02}}], "notes": ["Where two minima follow each other on the path, the saddle between them wasn't located. They can differ in conformation or in bonding.", "A separate search over sites and conformers found no product of this equation alone that lies more than 0.05 eV below this path's.", "No rate is given, since the barrier or the vibrations that were calculated don't support one.", "CCSD(T) on a cluster gave no energy for saddle 1. A closed shell or a doublet on the cluster can't stand for the slab's spin.", "ωB97M-V on a cluster gave no energy for saddle 1. A closed shell or a doublet on the cluster can't stand for the slab's spin.", "HSE06-D3(BJ)'s values, and any that build on them, are less sure for saddle 1, where r²SCAN+rVV10's gap is under 0.3 eV, since exact exchange on so few k-points can open a false gap."], "states": {"about": "All of these are r²SCAN+rVV10's, unless a key names another method. An atom's number is its place in the cell, and a bonded neighbour is any atom within about 1.3 times the sum of the covalent radii, which at a saddle can be a mere contact. Energies count from the surface before the step, with any arriving gas far away. An imaginary wavenumber is from DFT's curvature along a direction that the optimiser's model gave, so its size is roughly a lower limit. Stiff vibrations are the harmonic ones above 1300 cm⁻¹, of the atoms around the reacting bonds alone. An atom's moment is that within its Voronoi cell. A slab's gap and edges are those of the whole thin slab at its k-points, surface states and underside included, so they aren't the material's own. Those points omit Γ, so they can overstate even the slab's gap, and serve only to compare states. Where a molecule has no bound empty level, its LUMO is a state of its box. The dipole is the whole cell's, and is positive where its positive end is on top. Bader's charges are left out where their basins were doubtful, and on a slab with covalent bonds between like atoms, where their signs can mislead. Hirshfeld's are on another scale, and are usually several times smaller. ", "in_order": [{"state": "the surface before the step", "is": "a minimum", "energy_eV": 0.0, "lengths_Å": {"Si45–I75": 4.33, "Si46–I75": 2.46, "Si46–Si45": 2.48}, "stiff_vibrations_per_cm": [2186, 2188], "bonded_neighbours_Å": {"Si45": "Si48 2.35, Si54 2.35, Si46 2.48, Si30 2.54", "Si46": "I75 2.46, I73 2.46, I72 2.50, Si45 2.48", "I75": "Si46 2.46"}, "hirshfeld_charges_e": {"Si45": 0.04, "Si46": 0.16, "I75": 0.01}, "gap_eV": {"r²SCAN+rVV10": 1.39, "HSE06-D3(BJ)": 1.83}, "band_edges_from_the_vacuum_eV": {"r²SCAN+rVV10": {"highest_filled": -5.39, "lowest_empty": -4.0}, "HSE06-D3(BJ)": {"highest_filled": -5.66, "lowest_empty": -3.83}}, "dipole_e_Å": -0.19}, {"state": "the path's start", "is": "a minimum", "energy_eV": 0.0, "lengths_Å": {"Si45–I75": 4.33, "Si46–I75": 2.46, "Si46–Si45": 2.48}}, {"state": "intermediate 1", "is": "a minimum", "energy_eV": 0.9, "lengths_Å": {"Si45–I75": 4.33, "Si46–I75": 2.46, "Si46–Si45": 4.74}}, {"state": "saddle 1", "is": "a saddle", "energy_eV": 1.08, "lengths_Å": {"Si45–I75": 3.28, "Si46–I75": 2.61, "Si46–Si45": 4.37}, "angles_deg": {"Si46–I75–Si45": 95, "Si46–Si45–I75": 36}, "stiff_vibrations_per_cm": [2147, 2186], "bonded_neighbours_Å": {"Si45": "Si48 2.32, Si54 2.33, Si30 2.38", "Si46": "I72 2.51, I73 2.52, I75 2.61", "I75": "Si46 2.61"}, "hirshfeld_charges_e": {"Si45": 0.08, "Si46": 0.12, "I75": 0.03}, "moments_muB": {"cell": 0.0, "Si45": 0.24, "Si46": -0.15}, "gap_eV": {"r²SCAN+rVV10": 0.23, "HSE06-D3(BJ)": 0.43}, "dipole_e_Å": -0.63}, {"state": "intermediate 2", "is": "a minimum", "energy_eV": 0.77, "lengths_Å": {"Si45–I75": 2.65, "Si46–I75": 2.89, "Si46–Si45": 4.54}, "stiff_vibrations_per_cm": [2133, 2181], "bonded_neighbours_Å": {"Si45": "Si48 2.33, Si54 2.33, Si30 2.46, I75 2.65", "Si46": "I73 2.54, I72 2.54, I75 2.89", "I75": "Si45 2.65, Si46 2.89"}, "hirshfeld_charges_e": {"Si45": 0.09, "Si46": 0.11, "I75": 0.11}, "gap_eV": {"r²SCAN+rVV10": 1.47, "HSE06-D3(BJ)": 1.92}, "dipole_e_Å": -0.61}, {"state": "saddle 2", "is": "a saddle", "energy_eV": 1.02, "lengths_Å": {"Si45–I75": 2.58, "Si46–I75": 4.35, "Si46–Si45": 5.88}, "angles_deg": {"Si46–I75–Si45": 114, "Si46–Si45–I75": 43}, "stiff_vibrations_per_cm": [2169, 2170], "bonded_neighbours_Å": {"Si45": "Si48 2.33, Si54 2.33, Si30 2.48, I75 2.58", "Si46": "I72 2.49, I73 2.49", "I75": "Si45 2.58"}, "hirshfeld_charges_e": {"Si45": 0.09, "Si46": 0.19, "I75": 0.01}, "gap_eV": {"r²SCAN+rVV10": 1.47, "HSE06-D3(BJ)": 1.93}, "dipole_e_Å": -0.24}, {"state": "the path's end", "is": "a minimum", "energy_eV": 0.83, "lengths_Å": {"Si45–I75": 2.57, "Si46–I75": 4.83, "Si46–Si45": 6.45}, "stiff_vibrations_per_cm": [2170, 2184], "bonded_neighbours_Å": {"Si45": "Si48 2.32, Si54 2.33, Si30 2.48, I75 2.57", "Si46": "I73 2.51, I72 2.51", "I75": "Si45 2.57"}, "hirshfeld_charges_e": {"Si45": 0.08, "Si46": 0.16, "I75": 0.03}, "gap_eV": {"r²SCAN+rVV10": 1.5, "HSE06-D3(BJ)": 1.93}, "dipole_e_Å": -0.42}, {"state": "the surface after the step", "is": "a minimum", "lengths_Å": {"Si45–I75": 2.58}, "stiff_vibrations_per_cm": [2169, 2171], "bonded_neighbours_Å": {"Si45": "Si48 2.33, Si54 2.33, Si30 2.48, I75 2.58", "I75": "Si45 2.58"}, "hirshfeld_charges_e": {"Si45": 0.09, "I75": 0.01}, "gap_eV": {"r²SCAN+rVV10": 1.52, "HSE06-D3(BJ)": 1.94}, "band_edges_from_the_vacuum_eV": {"r²SCAN+rVV10": {"highest_filled": -5.27, "lowest_empty": -3.76}, "HSE06-D3(BJ)": {"highest_filled": -5.53, "lowest_empty": -3.59}}, "dipole_e_Å": -0.11}, {"state": "the leaving gas", "is": "a molecule of SiI₂", "bonded_neighbours_Å": {"Si46": "I73 2.48, I72 2.48"}, "hirshfeld_charges_e": {"Si46": 0.17}, "homo_lumo_gap_eV": {"r²SCAN+rVV10": 2.46, "HSE06-D3(BJ)": 3.12}}]}, "structures": {"about": "Positions in Å of the reacting groups and the atoms that hold them, with the vacuum along +z. The minima and saddles are r²SCAN+rVV10's. The slab is periodic in its plane, so two bonded atoms may be printed a cell apart.", "the path's start": "Si30 3.85 2.29 11.64; Si45 3.84 2.03 14.16; Si46 3.84 2.88 16.50; Si48 5.90 0.97 14.55; Si54 1.78 0.97 14.55; I72 3.83 0.74 17.79; I73 5.76 4.10 17.45; I75 1.95 4.13 17.45", "saddle 1": "Si30 3.84 2.26 11.49; Si45 3.83 2.02 13.86; Si46 5.92 3.09 17.55; Si48 5.81 1.06 14.58; Si54 1.86 1.01 14.57; I72 5.54 1.29 19.25; I73 6.47 5.17 18.84; I75 3.52 3.62 16.70", "saddle 2": "Si30 3.85 2.31 11.59; Si45 3.86 2.00 14.05; Si46 7.81 3.18 18.24; Si48 5.85 0.91 14.56; Si54 1.84 0.96 14.58; I72 6.41 1.46 19.36; I73 6.85 5.33 19.06; I75 3.97 3.40 16.21", "the path's end": "Si30 3.86 2.31 11.59; Si45 3.87 2.00 14.06; Si46 8.42 4.63 17.78; Si48 5.84 0.89 14.58; Si54 1.85 0.97 14.58; I72 7.75 2.30 18.43; I73 6.44 5.97 18.57; I75 4.02 3.40 16.20"}, "notes_on_the_results": {"doubts": ["Si46–Si45 parted between the path's start and intermediate 1, where no saddle was located, so the saddles given are those of other parts of the step.", "Intermediate 1 lies 0.90 eV above the path's start. No path up to it was converged, so a higher saddle may lie there."]}, "run_times": ["search for the lowest product with the learned potential PET-MAD and D3(BJ), 3 runs (74 to 76 atoms): 82 to 253 s each on 16 vCPUs (AMD EPYC, Intel Xeon).", "relaxations with the learned potential PET-MAD and D3(BJ) (76 atoms): 92 s on 8 vCPUs (Intel Xeon).", "search for the step's paths with the learned potential PET-MAD and D3(BJ) (76 atoms): 3,139 s on 16 vCPUs (AMD EPYC).", "starts for a second search with the learned potential PET-MAD and D3(BJ) (76 atoms): 307 s on 8 vCPUs (AMD EPYC).", "searches for saddles and their ends with a learned potential, and not DFT (76 atoms): 62 s on one shared H100.", "single points on a second search's paths with the learned potential PET-MAD and D3(BJ) (76 atoms): 37 s on 4 vCPUs (AMD EPYC).", "first guesses at the step's saddles with the learned potential PET-MAD and D3(BJ) (76 atoms): 135 s on 16 vCPUs (Intel Xeon).", "relaxations with a learned potential, and not DFT (73 atoms): 7 s on one shared H100.", "checks of the proposed structures with the learned potential PET-MAD and D3(BJ) (76 atoms): 22 s on 8 vCPUs (Intel Xeon).", "single points of a molecule or a capped cluster in HSE06-D3(BJ), ωB97M-V, r²SCAN+rVV10, in a triple-zeta basis, in PySCF, 4 runs (17 atoms): 186 to 369 s each on 16 vCPUs (AMD EPYC, Intel Xeon).", "CCSD(T) of a molecule or a capped cluster in a triple-zeta basis, with MP2 in a quadruple-zeta one, in PySCF, 4 runs (17 atoms): 1,754 to 2,586 s each on 16 vCPUs (Intel Xeon).", "single points of a molecule or a capped cluster in HSE06-D3(BJ), ωB97M-V, r²SCAN+rVV10, in a triple-zeta basis, in PySCF, 2 runs (3 to 14 atoms): 41 to 93 s each on 8 vCPUs (AMD EPYC).", "CCSD(T) of a molecule or a capped cluster in a triple-zeta basis, with MP2 in a quadruple-zeta one, in PySCF, 2 runs (3 to 14 atoms): 51 to 202 s each on 8 vCPUs (AMD EPYC)."]}